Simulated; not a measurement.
{"formula": "Mn2SnS4", "space_group": "Cmmm", "property": "altermagnetism and spin splitting", "method": {"name": "r²SCAN", "program": "dft", "known_error": "Its classing of a given order agreed with a second analysis for all 137 antiferromagnets in our tests, and r²SCAN overstated the largest splitting by 40% in the one metal that we set against photoemission (Yang et al., arXiv:2405.12575)."}, "notes": ["A mean splitting is over a k-mesh with points where symmetry allows no splitting, which in our tests made it typically 5% too low, and can hide most of a small one.", "The search can miss an order that alternates from cell to cell, which would be no altermagnet. In our tests on 166 altermagnets that such a search had put below all other sorts of order, a missed one cut that lead by over 25% in a quarter of them, and lay below the altermagnet in two.", "The remaining notes are on the crystal's structure and ground state.", "r²SCAN can choose the wrong magnetic order, or give one to a crystal that really has none."], "caution": "The crystal's structure or ground state is in some doubt; see the notes after the results.", "structure": {"cell": {"a": 7.362, "b": 10.432, "c": 3.666}, "sites": [["Mn", "4e", 0.25, 0.25, 0], ["Sn", "2c", 0.5, 0, 0.5], ["S", "4g", 0.2564, 0, 0], ["S", "4j", 0, 0.2559, 0.5]], "relaxed_in": "r²SCAN", "starting_structure": "a calculated one from the Materials Project"}, "values": {"is_altermagnet": true, "largest_spin_moment_within_a_sphere_μB": 4.33, "wave_type": "d", "mean_splitting_in_the_top_1_eV_of_filled_states_eV": 0.079, "mean_splitting_in_the_bottom_1_eV_of_empty_states_eV": 0.26, "largest_splitting_in_those_filled_states_eV": 0.332, "is_clearly_below_other_sorts_of_order": false, "best_other_order_less_best_altermagnet_meV_per_magnetic_atom": 0.6}, "ground_state": {"method": "r²SCAN", "program": "dft", "energy_above_hull_meV_per_atom": 19, "magnetic_order": "antiferromagnetic"}, "notes_on_the_results": {"notes": ["In the calculated order, spins are parallel out to 3.67 Å, and opposed in all of the Mn–Mn pairs at 3.68 Å and in all at 5.20 Å. The real crystal's pattern can be another.", "It is an altermagnet, of d-wave type. No translation or inversion takes one spin's atoms to the other's, but a twofold rotation does. So the two spins' bands are split, with a sign that changes across two surfaces through Γ. Of the orders that were searched, the best that isn't an altermagnet lies within 1 meV per Mn of it, which is too close to rank. That compares the best order of each sort on the structure and k-points of the search's rougher runs, and so leaves out what each gains by relaxing. Some planes of its magnetic atoms lie 5.2 Å apart, and with the spins reversed in every other period across those it would be no altermagnet. With no atom moved, that order lies 19 meV per Mn higher. The energy that is given for the best other order counts that one too.", "The splittings leave out spin–orbit coupling, and are between each band and the same band of the other spin at its k-point. The largest splitting found in the top 1 eV of the filled states is 0.33 eV, between −0.75 and −0.42 eV from the valence top, at a point near k = (0.5, 0.5, 0.44). Bands are paired in order of energy, which understates a splitting where they cross. Here k is in the reciprocal axes of the conventional cell.", "The remaining notes are on the crystal's structure and ground state.", "Without a U, the gap in r²SCAN of a compound with moments on an open d shell can be several times too narrow."]}, "run_times": {"this_property": ["r²SCAN single point, 2 runs (spin-polarised): 23 s (7 atoms, 128 k-points) and 24 s (14 atoms, 64 k-points) on 4 vCPUs (AMD EPYC)."]}}